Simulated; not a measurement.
{"formula": "LaYCoCu", "space_group": "Amm2", "property": "Bader charges", "method": {"name": "r²SCAN, with Bader's analysis of the density", "program": "our DFT code", "known_error": "In our tests on over 100 crystals, our DFT code's and VASP's mean charges of an element differed by 0.01 e in the median, and by about 0.3 e at most, in perchlorates, where our DFT code's match a calculation with all the electrons."}, "notes": ["A Bader charge is not an oxidation state: in a salt it's usually smaller, and in an alloy it also counts how the atoms share the space.", "Our own script averages the atoms' charges, and gives any maximum of the density on a bond between two like atoms of a non-metal or metalloid to those atoms.", "Electrons between the atoms, as in an electride, count as an atom's unless the density has a maximum there.", "The remaining notes are on the crystal's structure and ground state.", "r²SCAN puts the magnetic metals Cr, Fe and Co too low in energy beside many of their compounds, so one that has been made can seem unstable, most of all where that element is among its competing phases.", "r²SCAN can give a metal moments that are too large, or that the real one lacks, and can choose the wrong order."], "structure": {"cell": {"a": 4.461, "b": 3.806, "c": 10.642}, "sites": [["La", "2a", 0, 0, 0], ["Y", "2b", 0.5, 0, 0.2762], ["Co", "2b", 0.5, 0, 0.5752], ["Cu", "2a", 0, 0, 0.7101]], "relaxed_in": "r²SCAN", "starting_structure": "a calculated one from the Alexandria database"}, "values": {"mean_charges_e": {"La": 1.07, "Y": 1.45, "Co": -1.29, "Cu": -1.24}, "mean_basin_volumes_Å3": {"La": 24.7, "Y": 18.3, "Co": 23.9, "Cu": 23.4}}, "ground_state": {"method": "r²SCAN", "program": "our DFT code", "energy_above_hull_meV_per_atom": 100, "magnetic_order": "ferromagnetic"}, "run_times": {"this_property": ["Our DFT code, r²SCAN single point with Bader charges, 2 runs (4 atoms, 2,560 k-points, spin-polarised): 86 s to 2.4 min each on 16 vCPUs (AMD EPYC)."]}}